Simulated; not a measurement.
{"material": "amorphous Al₀.₈La₀.₂O₁.₅ on Ge", "family": "amorphous insulators on silicon, germanium and other cubic channels", "design": {"channel": "Ge", "host": "Al", "guest": "La", "share": 0.2, "nitrogen": 0}, "what": "one cell of amorphous Al₀.₈La₀.₂O₁.₅", "formula": "Al37La9O69", "method": "Quenched from the melt with the learned potential PET-MAD, which also gave the vibrations, and relaxed with its cell in r²SCAN (our DFT code). The gap with vibrations is from one snapshot, so its difference from the gap at rest is noisy. A gap is at Γ. It passes over one filled level for every 20 anions, and up to as many empty ones that are spread over fewer than ten atoms. Our DFT code is version 0.2.0, and VASP is version 6.6.1, in our patched build r10. PET-MAD gives forces in two ways, as the gradient of its energy and by a quicker direct prediction, which needn't agree with it. This cell was quenched with the gradient, and the glasses in the method's own check against measurements with the direct forces. The optical permittivity is from r²SCAN in VASP.", "check_against_measurements": {"summary": "This method failed its check, against internal photoemission from one group on 12 channels and photoemission from seven groups on silicon. Between channels, a change in the insulator's conduction edge over the channel's valence edge was 0.68 eV off (root mean square), where 0.5 was allowed and predicting no change gives 0.70. A change of insulator was 0.69 eV off for electrons, against 0.64, and 0.87 for holes, against 0.92. Without silica, both were about twice as far off as predicting no change. Against internal photoemission, the conduction edges of insulators other than silica lay 0.5 eV too low on silicon, on average, and 0.5 eV too high on germanium. Barriers for holes were 0.7 eV too high on average, and Al₂O₃'s and HfO₂'s on silicon 0.9 to 2.3 eV too high. Nine of the alloy channels weren't compared, SiGe among them. The channel's gap, which the barrier for electrons subtracts, is unchecked, as are the density, the permittivity and the bonds.", "properties": {}}, "caveats": ["By our own rule, a cell is partly crystallised if its cations' strongest Bragg peak is over half a perfect crystal's. Glassy ones have 0.15 to 0.4 of it, and some lie between.", "The hybrid's gaps of these glasses can miss those of real films by about 2 eV either way. Silica's is 9.9 eV against a measured 8.9 (Afanas'ev and Stesmans, 2000)."], "quench_ps": 13.8, "partly_crystallised": false, "density_g_cm3": 3.753, "optical_permittivity_zz": 2.915, "gap_ev": {"r2scan": 4.487, "hse06": 5.552, "dielectric_dependent_pbe0": 7.195, "dielectric_dependent_pbe0_with_vibrations": 6.826}, "cations": {"Al": {"anions_around": 4.297, "median_bond_angstrom": 1.785}, "La": {"anions_around": 7.667, "median_bond_angstrom": 2.54}}, "largest_force_left_ev_angstrom": 0.021, "structure_from_learned_potential": {"lattice_angstrom": [[11.412, 0.0, 0.0], [0.0, 11.412, 0.0], [0.0, 0.0, 11.412]], "sites_fractional": [["O", 0.9087, 0.0087, 0.8353], ["Al", 0.1841, 0.034, 0.678], ["O", 0.6801, 0.3382, 0.6224], ["O", 0.8883, 0.5634, 0.2619], ["Al", 0.0464, 0.5877, 0.8006], ["O", 0.2599, 0.1117, 0.0527], ["La", 0.0223, 0.7993, 0.0701], ["La", 0.3749, 0.9152, 0.0551], ["Al", 0.434, 0.6391, 0.0382], ["O", 0.9783, 0.4386, 0.0683], ["O", 0.7077, 0.723, 0.2621], ["Al", 0.1918, 0.8011, 0.8552], ["O", 0.0834, 0.6058, 0.417], ["Al", 0.7774, 0.0134, 0.7497], ["O", 0.0381, 0.6343, 0.6551], ["La", 0.2363, 0.3368, 0.1275], ["Al", 0.2474, 0.6603, 0.203], ["Al", 0.9993, 0.4012, 0.9193], ["O", 0.5069, 0.3908, 0.7865], ["Al", 0.4266, 0.4793, 0.2676], ["O", 0.44, 0.6127, 0.6568], ["O", 0.1721, 0.1171, 0.8118], ["O", 0.3485, 0.3, 0.3302], ["O", 0.917, 0.5093, 0.8377], ["O", 0.5136, 0.7604, 0.9861], ["Al", 0.507, 0.9873, 0.7599], ["O", 0.0387, 0.0463, 0.6272], ["O", 0.9333, 0.4408, 0.524], ["Al", 0.0365, 0.9085, 0.3576], ["O", 0.186, 0.8856, 0.9817], ["O", 0.131, 0.4709, 0.8568], ["Al", 0.1333, 0.0717, 0.1326], ["O", 0.4668, 0.8623, 0.6736], ["O", 0.4789, 0.6177, 0.1945], ["O", 0.7037, 0.1467, 0.8274], ["O", 0.7704, 0.1652, 0.0673], ["O", 0.3874, 0.5108, 0.4258], ["Al", 0.6761, 0.2012, 0.6826], ["Al", 0.9288, 0.0993, 0.5333], ["O", 0.8079, 0.7457, 0.8191], ["O", 0.3943, 0.3094, 0.5845], ["Al", 0.3628, 0.7461, 0.6818], ["Al", 0.8435, 0.5047, 0.1158], ["O", 0.0947, 0.8402, 0.4764], ["Al", 0.8416, 0.9598, 0.27], ["Al", 0.1867, 0.7212, 0.446], ["La", 0.7364, 0.4266, 0.4237], ["O", 0.9231, 0.8205, 0.2872], ["O", 0.4782, 0.1132, 0.4427], ["O", 0.8011, 0.1243, 0.6251], ["O", 0.1114, 0.949, 0.2261], ["Al", 0.7982, 0.5993, 0.8681], ["O", 0.5164, 0.8667, 0.231], ["O", 0.0293, 0.0657, 0.0162], ["Al", 0.5914, 0.3539, 0.1581], ["Al", 0.0217, 0.1159, 0.864], ["O", 0.1803, 0.8895, 0.7308], ["O", 0.3071, 0.0609, 0.5932], ["O", 0.4199, 0.0605, 0.2315], ["O", 0.4035, 0.0337, 0.8661], ["Al", 0.297, 0.1418, 0.9042], ["Al", 0.0436, 0.5362, 0.2778], ["O", 0.3036, 0.7134, 0.0738], ["Al", 0.3219, 0.3739, 0.4666], ["Al", 0.887, 0.0687, 0.0665], ["O", 0.0936, 0.6478, 0.1824], ["O", 0.4386, 0.3842, 0.1322], ["O", 0.9182, 0.9962, 0.4134], ["O", 0.5405, 0.1156, 0.672], ["La", 0.6696, 0.7476, 0.6613], ["O", 0.7287, 0.413, 0.1385], ["La", 0.6959, 0.8251, 0.9869], ["O", 0.6162, 0.5416, 0.5528], ["Al", 0.4244, 0.1608, 0.5778], ["Al", 0.559, 0.7253, 0.2762], ["O", 0.11, 0.1988, 0.213], ["La", 0.3156, 0.4639, 0.755], ["O", 0.3331, 0.292, 0.9162], ["O", 0.8447, 0.9244, 0.1032], ["O", 0.0502, 0.3861, 0.3164], ["Al", 0.7504, 0.1754, 0.2284], ["O", 0.4147, 0.5181, 0.949], ["Al", 0.0526, 0.359, 0.4747], ["Al", 0.4799, 0.6004, 0.5075], ["O", 0.9817, 0.2587, 0.8808], ["Al", 0.9715, 0.5869, 0.5276], ["O", 0.5183, 0.7292, 0.4283], ["Al", 0.6485, 0.1528, 0.9727], ["O", 0.1862, 0.3929, 0.5333], ["O", 0.5941, 0.21, 0.232], ["O", 0.7033, 0.0257, 0.2762], ["O", 0.5789, 0.2848, 0.0017], ["Al", 0.9808, 0.2343, 0.2955], ["O", 0.7963, 0.8997, 0.6379], ["O", 0.2909, 0.6974, 0.8066], ["Al", 0.6095, 0.4579, 0.692], ["O", 0.5698, 0.4253, 0.3074], ["O", 0.2698, 0.5104, 0.2292], ["O", 0.8264, 0.274, 0.3171], ["O", 0.588, 0.0216, 0.0456], ["La", 0.3948, 0.9077, 0.4278], ["O", 0.2983, 0.7503, 0.5441], ["O", 0.8042, 0.624, 0.0215], ["Al", 0.5672, 0.0132, 0.2011], ["O", 0.2683, 0.7578, 0.3197], ["O", 0.9078, 0.1013, 0.2199], ["Al", 0.4686, 0.3721, 0.9407], ["O", 0.0039, 0.2128, 0.4543], ["O", 0.847, 0.6677, 0.4823], ["O", 0.6813, 0.5621, 0.7788], ["Al", 0.8377, 0.6965, 0.33], ["O", 0.0566, 0.7248, 0.8713], ["La", 0.9802, 0.8414, 0.6774], ["Al", 0.4549, 0.1885, 0.3119], ["O", 0.6463, 0.9313, 0.8068]]}, "structure_after_r2scan": {"lattice_angstrom": [[11.889, -0.326, 0.29], [-0.326, 11.408, -0.184], [0.29, -0.184, 10.955]], "sites_fractional": [["O", 0.882, 0.0255, 0.8547], ["Al", 0.179, 0.0479, 0.6735], ["O", 0.6793, 0.3398, 0.6105], ["O", 0.8933, 0.5684, 0.2656], ["Al", 0.0559, 0.5954, 0.7983], ["O", 0.2685, 0.1054, 0.0547], ["La", 0.0088, 0.7791, 0.0879], ["La", 0.3833, 0.9102, 0.0381], ["Al", 0.4427, 0.639, 0.038], ["O", 0.9647, 0.4414, 0.0627], ["O", 0.6986, 0.6653, 0.3246], ["Al", 0.1811, 0.835, 0.8682], ["O", 0.0765, 0.6098, 0.4154], ["Al", 0.7705, 0.0223, 0.7474], ["O", 0.0502, 0.6466, 0.6515], ["La", 0.2407, 0.3198, 0.14], ["Al", 0.2509, 0.6554, 0.2113], ["Al", 0.9967, 0.4064, 0.9084], ["O", 0.5102, 0.3867, 0.7881], ["Al", 0.4332, 0.4795, 0.2633], ["O", 0.4038, 0.6143, 0.6648], ["O", 0.1853, 0.142, 0.8052], ["O", 0.3449, 0.2703, 0.3265], ["O", 0.9241, 0.5187, 0.8313], ["O", 0.5241, 0.752, 0.9667], ["Al", 0.512, 0.9884, 0.75], ["O", 0.0297, 0.0763, 0.6535], ["O", 0.9358, 0.4387, 0.5235], ["Al", 0.0203, 0.9083, 0.3654], ["O", 0.1718, 0.899, 0.0148], ["O", 0.1304, 0.4801, 0.8492], ["Al", 0.1311, 0.0487, 0.1087], ["O", 0.4724, 0.8662, 0.6523], ["O", 0.4987, 0.6097, 0.188], ["O", 0.6941, 0.1499, 0.8176], ["O", 0.7756, 0.1621, 0.0536], ["O", 0.3876, 0.4941, 0.4293], ["Al", 0.674, 0.2027, 0.6707], ["Al", 0.929, 0.1097, 0.5385], ["O", 0.8145, 0.7482, 0.8172], ["O", 0.3797, 0.2998, 0.5899], ["Al", 0.3613, 0.7588, 0.6908], ["Al", 0.8408, 0.5056, 0.1176], ["O", 0.0786, 0.8472, 0.4851], ["Al", 0.8473, 0.9706, 0.263], ["Al", 0.171, 0.7308, 0.4656], ["La", 0.7265, 0.4306, 0.4061], ["O", 0.9018, 0.8201, 0.2968], ["O", 0.4821, 0.1109, 0.4393], ["O", 0.7978, 0.1285, 0.6188], ["O", 0.0834, 0.9428, 0.2243], ["Al", 0.8068, 0.6017, 0.8667], ["O", 0.5688, 0.8475, 0.2152], ["O", 0.0348, 0.0771, 0.9921], ["Al", 0.5924, 0.3466, 0.1584], ["Al", 0.0247, 0.1273, 0.8352], ["O", 0.1453, 0.9181, 0.7492], ["O", 0.3037, 0.0541, 0.5848], ["O", 0.4357, 0.0291, 0.2301], ["O", 0.4044, 0.0359, 0.8558], ["Al", 0.3026, 0.1399, 0.9012], ["Al", 0.0384, 0.5331, 0.2727], ["O", 0.3269, 0.7189, 0.0906], ["Al", 0.3166, 0.3566, 0.464], ["Al", 0.8888, 0.0639, 0.0299], ["O", 0.1077, 0.6338, 0.1742], ["O", 0.4479, 0.3772, 0.1278], ["O", 0.9168, 0.0055, 0.4142], ["O", 0.539, 0.1189, 0.6637], ["La", 0.6754, 0.7461, 0.6575], ["O", 0.7267, 0.4155, 0.1552], ["La", 0.6931, 0.8319, 0.9857], ["O", 0.5981, 0.5451, 0.5655], ["Al", 0.423, 0.1573, 0.5781], ["Al", 0.5708, 0.7123, 0.2854], ["O", 0.1083, 0.1826, 0.2037], ["La", 0.3169, 0.437, 0.7614], ["O", 0.3402, 0.2896, 0.922], ["O", 0.8513, 0.9202, 0.0959], ["O", 0.0553, 0.3848, 0.303], ["Al", 0.7586, 0.1763, 0.2195], ["O", 0.411, 0.5147, 0.95], ["Al", 0.0525, 0.3624, 0.4703], ["Al", 0.4686, 0.5914, 0.5177], ["O", 0.9822, 0.2671, 0.8528], ["Al", 0.9704, 0.5847, 0.5356], ["O", 0.4988, 0.7207, 0.4327], ["Al", 0.6522, 0.1564, 0.9718], ["O", 0.1838, 0.3838, 0.5274], ["O", 0.5985, 0.2, 0.2244], ["O", 0.7117, 0.0291, 0.2755], ["O", 0.5874, 0.2885, 0.996], ["Al", 0.9809, 0.2293, 0.2842], ["O", 0.8036, 0.9045, 0.6362], ["O", 0.3116, 0.7828, 0.8391], ["Al", 0.6148, 0.4542, 0.6954], ["O", 0.5588, 0.4122, 0.3125], ["O", 0.2875, 0.5095, 0.2279], ["O", 0.8315, 0.2786, 0.3138], ["O", 0.5941, 0.0188, 0.0373], ["La", 0.3943, 0.8995, 0.437], ["O", 0.2734, 0.7709, 0.5696], ["O", 0.8106, 0.6273, 0.0279], ["Al", 0.5829, 0.0024, 0.2006], ["O", 0.26, 0.7584, 0.3341], ["O", 0.9049, 0.1081, 0.2016], ["Al", 0.4721, 0.3726, 0.951], ["O", 0.0033, 0.2157, 0.4486], ["O", 0.8539, 0.6689, 0.5102], ["O", 0.6927, 0.5589, 0.7805], ["Al", 0.8358, 0.6909, 0.3533], ["O", 0.065, 0.7304, 0.879], ["La", 0.9686, 0.8422, 0.6907], ["Al", 0.4568, 0.1724, 0.303], ["O", 0.6409, 0.9305, 0.7946]]}, "run_times": ["r²SCAN and HSE06 on the channel's crystal in our DFT code (8 atoms): 44 s on 16 vCPUs (Intel Xeon).", "melt and quench of the insulator on the channel with PET-MAD, 10 runs (244 atoms): 980 to 1,365 s each on 16 vCPUs (AMD EPYC).", "r²SCAN relaxation of the stack in our DFT code, 10 runs (244 atoms): 279 to 849 s each on 16 vCPUs (AMD EPYC, Intel Xeon).", "melt, quench and vibrations of the glass with PET-MAD, on its energy's gradient, 6 runs (115 atoms): 4,424 to 4,764 s each on 4 vCPUs (AMD EPYC).", "r²SCAN relaxation of the glass in our DFT code, 6 runs (115 atoms): 152 to 346 s each on 16 vCPUs (Intel Xeon).", "levels of the glass in our DFT code, once with HSE06 and twice with dielectric-dependent PBE0, 6 runs (115 atoms): 181 to 581 s each on 16 vCPUs (AMD EPYC, Intel Xeon)."]}